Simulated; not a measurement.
{"formula": "HgZrF6", "space_group": "Fm-3m", "property": "Bader charges", "method": {"name": "r²SCAN, with Bader's analysis of the density", "program": "our DFT code", "known_error": "In our tests on over 100 crystals, our DFT code's and VASP's mean charges of an element differed by 0.01 e in the median, and by about 0.3 e at most, in perchlorates, where our DFT code's match a calculation with all the electrons."}, "notes": ["A Bader charge is not an oxidation state: in a salt it's usually smaller, and in an alloy it also counts how the atoms share the space.", "Our own script averages the atoms' charges, and gives any maximum of the density on a bond between two like atoms of a non-metal or metalloid to those atoms.", "The values leave out spin–orbit coupling.", "The remaining notes are on the crystal's structure and ground state.", "The gap of a halide in r²SCAN is typically 25 to 35% too narrow, by our tests.", "With spin–orbit coupling a gap in r²SCAN is usually too narrow, so it needn't be nearer the real one than the gap without."], "structure": {"cell": {"a": 8.607}, "sites": [["Hg", "4a", 0, 0, 0], ["Zr", "4b", 0.5, 0.5, 0.5], ["F", "24e", 0.2662, 0, 0]], "relaxed_in": "r²SCAN", "starting_structure": "a calculated one from the Open Quantum Materials Database"}, "values": {"mean_charges_e": {"Hg": 1.46, "Zr": 2.9, "F": -0.73}, "mean_basin_volumes_Å3": {"Hg": 18.5, "Zr": 9.9, "F": 17.0}}, "ground_state": {"method": "r²SCAN", "program": "our DFT code", "energy_above_hull_meV_per_atom": 68, "magnetic_order": "none"}, "notes_on_the_results": {"notes": ["The basins leave out 18% of the cell, where the density is under 0.001 electrons per bohr³."]}, "run_times": {"this_property": ["Our DFT code, r²SCAN single point with Bader charges (8 atoms, 6×6×6 k-mesh): 3 s on 4 vCPUs (AMD EPYC)."]}}